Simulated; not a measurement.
{"conductor": "TaSi2 (C40)", "space_group": "P6_222 (180)", "shape": "a free-standing wire along [0001]", "atoms_in_the_bare_cut's_repeat": "Ta9Si18", "nominal_diameter_nm_at_r²SCAN's_lattice": 0.87, "series": ["The wires of TaSi2 (C40) along [0001]", "Conductors' bare wires of about 0.8 nm in diameter"], "about": "The ballistic conductance counts the channels that are open along the current, with the atoms at rest. It's the most that this perfect periodic structure could pass, with ideal contacts, and isn't a resistivity: a real line conducts far less once it's longer than a mean free path, and roughness can scatter its surface's states most.", "method": "Plane-wave PAW DFT in VASP, in r²SCAN, PBEsol and RPBE, at 450 eV, with the datasets Si and Ta_pv, about 11 Å of vacuum and no dipole correction. The structure is r²SCAN's, and in PBEsol and RPBE it's scaled evenly to that method's own bulk volume, without being relaxed again. The self-consistent run, which gives the work function, has a Gaussian smearing of 0.06 eV, and k-points that span 60 Å or more. In its fixed potential we took the bands and their slopes at 30 k-points in r²SCAN, on a mesh that is 3 times as fine near the Fermi level. Our own script then continued each level linearly across its cell of that mesh, found the chemical potential at 300 K, and averaged the number of open channels over the electrons' energies. The bulk's values are calculated likewise, along the same direction. The nominal diameter and cross-section are those of a cylinder that holds the conductor's atoms at the bulk's mean volume for an atom. The excess energy is at 0 K, over as much of the bulk crystal as its atoms make. 1 fΩ m² is 10⁻¹⁵ Ω m², and one quantum is 77.5 µS.", "structure_found_by": "Of the round cuts of about this diameter through the crystal, we took the one that breaks the fewest bonds for its girth and keeps near the formula, by a count of bonds and not by DFT. It keeps r²SCAN's bulk lattice along its axis, in the shortest repeat. PBEsol relaxed all its atoms, both as cut and from a shaken start with no symmetry. The shaken one ended 0.123 eV lower, and r²SCAN then relaxed that. Longer repeats and other packings weren't searched, so it needn't be the lowest form, and a real wire might reconstruct or break up. r²SCAN's relaxation has 0.1 eV of smearing, and k-points that span 80 Å or more. With those it also tried a start with parallel moments and one with mixed signs. The cell is 0.042 eV lower with moments, so it was relaxed again with them, and the other methods start from those. Each method's final run also started from larger moments, whose state is taken, with no further relaxation, if it's over 3 meV lower. r²SCAN was also searched again with its final run's settings, from parallel and mixed moments, and the lowest settled state is taken if it's over 3 meV lower, in that method alone and with no further relaxation. Another magnetic order may be lower still.", "tests": "Our sums gave free electrons' exact conductance within 1% in one, two and three dimensions, but they can miscount at a node or a small gap, usually upwards, unless the mesh there is very fine. Several metals' bulk conductances are within about 1% of those that a second code, our DFT code, gave by another method, and CoSi's and CuAl2's within 3%. A finer mesh moved most tested bulks' by at most about 1%. In six wires, of Cu, Ru, Mo, NiAl, CoSi and NbAs, a cutoff of 600 eV, 5 Å more vacuum or denser k-points in the self-consistent run moved r²SCAN's conductance by at most 1.3%, its excess energy by 0.2% and its work function by 0.09 eV (2%). Two other settings matter more. ", "lab_check": "The conductance hasn't been checked against measurements. The work functions missed our check, on 24 clean faces of ten elements, in films of 1.5 nm or more, against Derry, Kern and Worth's recommended values (as arXiv:1902.07811 quotes them). On average r²SCAN's were 0.28 eV (5.9%) off, PBEsol's 0.20 eV (4.2%) and RPBE's 0.41 eV (8.7%), mostly too low, where our mark was 5%. Their changes between faces were 38 to 43% off, against a mark of 35%, though about 89% had the right sign.", "doubts": ["Some of these results are doubtful; see the notes after them."], "results": {"r²SCAN": {"ballistic_conductance_along": {"[0001]": {"in_quanta_of_2e2_over_h": 1.55, "per_area_of_the_cross_section_per_fOhm_m2": 0.201, "the_bulk's_per_fOhm_m2": 0.333, "over_the_bulk's": 0.604, "quanta_with_the_chemical_potential_shifted_by_eV": {"-0.2": 1.8, "-0.1": 1.88, "+0.1": 1.27, "+0.2": 1.68}, "percent_in_the_up_spin": 43, "conductivity_over_the_bulk's_if_all_states_had_one_lifetime": 0.215}}, "density_of_states_at_the_chemical_potential_per_eV_and_atom_of_the_conductor": 0.318, "the_bulk's_density_of_states": 0.301, "work_function_eV": 4.42, "excess_energy_eV_per_atom": 0.944, "excess_energy_per_nominal_surface_J_m2": 2.28, "moments_in_the_atoms'_spheres_muB": {"least": -0.01, "most": 0.22, "sum": 0.53}}, "PBEsol": {"lengths_scaled_by": 0.9975, "ballistic_conductance_along": {"[0001]": {"in_quanta_of_2e2_over_h": 1.84, "per_area_of_the_cross_section_per_fOhm_m2": 0.241, "the_bulk's_per_fOhm_m2": 0.344, "over_the_bulk's": 0.7, "quanta_with_the_chemical_potential_shifted_by_eV": {"-0.2": 1.58, "-0.1": 1.71, "+0.1": 1.54, "+0.2": 1.54}, "percent_in_the_up_spin": 55, "conductivity_over_the_bulk's_if_all_states_had_one_lifetime": 0.181}}, "density_of_states_at_the_chemical_potential_per_eV_and_atom_of_the_conductor": 0.521, "the_bulk's_density_of_states": 0.326, "work_function_eV": 4.38, "excess_energy_eV_per_atom": 1.029, "excess_energy_per_nominal_surface_J_m2": 2.5, "moments_in_the_atoms'_spheres_muB": {"least": -0.01, "most": 0.13, "sum": 0.25}}, "RPBE": {"lengths_scaled_by": 1.0097, "ballistic_conductance_along": {"[0001]": {"in_quanta_of_2e2_over_h": 1.73, "per_area_of_the_cross_section_per_fOhm_m2": 0.221, "the_bulk's_per_fOhm_m2": 0.333, "over_the_bulk's": 0.665, "quanta_with_the_chemical_potential_shifted_by_eV": {"-0.2": 1.72, "-0.1": 1.99, "+0.1": 1.38, "+0.2": 1.54}, "percent_in_the_up_spin": 51, "conductivity_over_the_bulk's_if_all_states_had_one_lifetime": 0.177}}, "density_of_states_at_the_chemical_potential_per_eV_and_atom_of_the_conductor": 0.484, "the_bulk's_density_of_states": 0.338, "work_function_eV": 4.26, "excess_energy_eV_per_atom": 0.843, "excess_energy_per_nominal_surface_J_m2": 2.0, "moments_in_the_atoms'_spheres_muB": {"least": -0.01, "most": 0.18, "sum": 0.4}}, "PBEsol+SOC": {"no_result": "It's magnetic in PBEsol, and we added spin–orbit coupling only where there are no moments."}}, "agreement_on_the_conductance_per_area": {"[0001]": {"range_across_methods_as_percent_of_their_mean": 18, "it_is": "below the bulk's in every method"}}, "inside_the_wire": {"about": "In r²SCAN. The shares of the conductance along [0001] weigh each state by its projections on the atoms' spheres, which favour d orbitals.", "a_bond_joins_atoms_of_the_ideal_cut_within_A": 3.13, "percent_of_the_bulk's_bonds_lost": 30, "mean_change_in_a_bond's_length_percent": -0.3, "widest_distance_across_between_nuclei_A": 8.0, "percent_of_atoms_that_lost_a_bond": 81, "percent_of_the_conductance_on_those": 87}, "structure_in_r²SCAN": {"repeat_A": [[6.5561, 0.0, 0.0]], "currents'_directions": {"[0001]": [1.0, 0.0, 0.0]}, "atoms_A": [["Si", 5.468, 4.855, 8.331], ["Si", 1.156, 3.87, 7.684], ["Si", 3.21, 5.892, 7.649], ["Ta", 1.061, 6.093, 9.134], ["Ta", 3.271, 3.695, 9.136], ["Si", 1.069, 6.109, 6.382], ["Si", 3.33, 3.657, 6.418], ["Si", 3.269, 6.075, 10.585], ["Si", 1.122, 3.73, 10.642], ["Si", 5.477, 4.875, 5.643], ["Ta", 5.356, 7.199, 7.138], ["Ta", 5.318, 4.741, 11.005], ["Ta", 5.634, 2.521, 7.112], ["Si", 5.3, 7.315, 9.818], ["Si", 5.444, 2.206, 9.731], ["Si", 3.213, 3.394, 11.809], ["Si", 0.1, 6.821, 11.659], ["Ta", 3.224, 5.807, 5.046], ["Ta", 3.199, 8.254, 8.792], ["Ta", 1.241, 1.538, 8.879], ["Ta", 1.168, 3.854, 5.094], ["Si", 3.49, 1.312, 7.747], ["Si", 0.972, 8.432, 7.624], ["Si", 3.332, 1.318, 10.447], ["Si", 1.89, 7.991, 10.94], ["Si", 3.029, 8.044, 6.208], ["Si", 1.407, 1.618, 6.281]], "their_moments_muB": [0.0, 0.0, 0.0, 0.0, 0.01, -0.01, -0.01, 0.0, 0.0, 0.01, 0.02, -0.01, 0.03, 0.0, 0.0, 0.0, 0.0, 0.21, 0.0, -0.01, 0.2, 0.0, 0.0, 0.0, 0.0, 0.0, 0.0]}, "notes_on_the_results": {"doubts": ["An atom moved by 1.2 Å from the ideal cut, so this has partly rebuilt itself, and may no longer have the named faces or the crystal's packing.", "It has moments in r²SCAN, unlike the bulk in these runs. r²SCAN tends to overestimate a metal's moments, so they may be too large or spurious."]}, "run_times": ["r²SCAN relaxation of a bulk crystal, in VASP, 2 runs (9 atoms): 101 to 241 s each on 16 vCPUs (AMD EPYC).", "r²SCAN bands of a bulk crystal, in VASP (9 atoms): 383 s on 32 vCPUs (Intel Xeon).", "PBEsol relaxation of a bulk crystal, in VASP, 2 runs (9 atoms): 39 to 92 s each on 16 vCPUs (AMD EPYC).", "PBEsol bands of a bulk crystal, in VASP (9 atoms): 187 s on 32 vCPUs (AMD EPYC).", "RPBE relaxation of a bulk crystal, in VASP, 2 runs (9 atoms): 45 to 143 s each on 16 vCPUs (AMD EPYC, Intel Xeon).", "RPBE bands of a bulk crystal, in VASP (9 atoms): 181 s on 32 vCPUs (AMD EPYC).", "PBEsol bands with spin–orbit coupling of a bulk crystal, in VASP (9 atoms): 596 s on 32 vCPUs (AMD EPYC).", "PBEsol relaxation of a wire, in VASP, which ended unfinished, 2 runs (27 atoms): 1,013 to 1,364 s each on 32 vCPUs (Intel Xeon).", "PBEsol relaxation of a wire, in VASP, 2 runs (27 atoms): 175 to 808 s each on 32 vCPUs (AMD EPYC, Intel Xeon).", "r²SCAN relaxation of a wire, in VASP, 2 runs (27 atoms): 882 to 1,436 s each on 32 vCPUs (Intel Xeon).", "r²SCAN single point of a wire, in VASP, 5 runs (27 atoms): 580 to 1,085 s each on 32 vCPUs (AMD EPYC, Intel Xeon).", "r²SCAN relaxation of a wire, in VASP, which ended unfinished (27 atoms): 2,249 s on 32 vCPUs (AMD EPYC).", "r²SCAN bands of a wire, in VASP (27 atoms): 2,105 s on 32 vCPUs (AMD EPYC).", "r²SCAN single point of a bulk crystal, in VASP (9 atoms): 120 s on 16 vCPUs (AMD EPYC).", "PBEsol bands of a wire, in VASP (27 atoms): 1,404 s on 32 vCPUs (Intel Xeon).", "PBEsol single point of a wire, in VASP (27 atoms): 240 s on 32 vCPUs (AMD EPYC).", "PBEsol single point of a bulk crystal, in VASP (9 atoms): 40 s on 16 vCPUs (AMD EPYC).", "RPBE bands of a wire, in VASP (27 atoms): 1,315 s on 32 vCPUs (AMD EPYC).", "RPBE single point of a wire, in VASP (27 atoms): 307 s on 32 vCPUs (AMD EPYC).", "RPBE single point of a bulk crystal, in VASP (9 atoms): 50 s on 16 vCPUs (AMD EPYC)."]}